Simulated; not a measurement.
{"formula": "Y8Ge3Te5", "space_group": "R-3m", "property": "relaxed structure and formation energy", "method": {"name": "r²SCAN+rVV10", "program": "dft"}, "notes": ["A learned potential took the relaxation's first steps, and DFT finished it. No distortion of lower symmetry was looked for, except any that an order of spins or orbitals brings, so the crystal may be unstable against one.", "The values with spin–orbit coupling rest on a further run, with no atom moved. All the others leave it out.", "The hull is built from a list of measured and predicted phases of these elements, in the same method. Most of those were relaxed by a learned potential and then loosely by DFT, which in a few left the potential's cell as it was.", "In our tests the cohesive energies of 22 transition metals missed by 0.4 eV per atom on average, and a compound carries its elements' errors in proportion.", "The states at the Fermi level are averaged over about 0.1 eV.", "A label such as Y1 counts that element's sites, in the structure's order.", "The formation energy is relative to hcp Y (ferromagnetic in r²SCAN+rVV10, unlike the real metal; the moments lower that metal by about 40 meV per Y atom), diamond Ge and trigonal Te.", "Our list of phases has no other structure of this formula, so none was compared."], "structure": {"cell": {"a": 8.527, "c": 21.198}, "sites": [["Y", "6c", 0, 0, 0.24], ["Y", "18h", 0.1584, 0.8416, 0.0918], ["Ge", "9d", 0.5, 0, 0.5], ["Te", "3a", 0, 0, 0], ["Te", "3b", 0, 0, 0.5], ["Te", "9e", 0.5, 0, 0]], "relaxed_in": "r²SCAN+rVV10", "before_relaxation": {"source": "a guess, made by putting other elements into another crystal's structure, and relaxing or resizing it with learned potentials", "space_group": "R-3m", "cell": {"a": 8.563, "c": 21.414}, "sites": [["Y", "6c", 0, 0, 0.2391], ["Y", "18h", 0.1574, 0.8426, 0.093], ["Ge", "9d", 0.5, 0, 0.5], ["Te", "3a", 0, 0, 0], ["Te", "3b", 0, 0, 0.5], ["Te", "9e", 0.5, 0, 0]]}}, "values": {"formation_energy_eV_per_atom": -1.502, "energy_above_hull_meV_per_atom": 0, "cohesive_energy_eV_per_atom": 5.22, "band_gap_eV": 0.0, "states_at_fermi_level_per_eV_per_atom": 0.26, "unenhanced_sommerfeld_coefficient_mJ_per_K2_per_mol_of_atoms": 0.61, "density_g_per_cm3": 5.85, "volume_Å3_per_atom": 27.81, "magnetic_order": "none", "formation_energy_with_spin_orbit_eV_per_atom": -1.497, "band_gap_with_spin_orbit_eV": 0.0, "states_at_fermi_level_with_spin_orbit_per_eV_per_atom": 0.26, "dimensions_of_bonding": 3, "is_polar": false, "nearest_neighbours_Å": {"Y–Ge": 2.88, "Y–Te": 3.03}, "neighbours": {"Y1": "3 Ge at 2.91 Å and 3 Te at 3.16 Å", "Y2": "2 Ge at 2.88 Å and 4 Te (1 at 3.03, 1 at 3.04 and 2 at 3.19 Å)", "Ge": "6 Y (4 at 2.88 and 2 at 2.91 Å) [octahedron, angles 85 to 95°]", "Te1": "6 Y at 3.04 Å [TeY₆ octahedron, angles 83 to 97°]", "Te2": "6 Y at 3.03 Å [TeY₆ octahedron, angles 85 to 95°]", "Te3": "6 Y (2 at 3.16 and 4 at 3.19 Å) [TeY₆ octahedron, angles 84 to 96°]"}, "shortest_distances_of_other_pairs_Å": {"Y–Y": 3.92}, "lowest_mixture_of_other_formulas": [{"formula": "Y3GeTe2", "space_group": "C2/m", "share_of_atoms": 0.75, "formation_energy_eV_per_atom": -1.526, "structure_is_by_analogy": true}, {"formula": "Y2GeTe", "space_group": "R-3m", "share_of_atoms": 0.25, "formation_energy_eV_per_atom": -1.43, "structure_is_from": "Alexandria"}], "energy_above_that_mixture_meV_per_atom": 0}, "notes_on_the_results": {"notes": ["Through its 3 Te, Y1 shares edges with 3 Y, and corners with 9 Y (Y–Te–Y 84 to 180°). Through its 4 Te, Y2 shares edges with 5 Y, and corners with 10 Y (Y–Te–Y 83 to 180°). That count leaves out Ge.", "The relaxed crystal is itself among the listed phases, one built by analogy with a form of Y₈Ge₃Te₄Se.", "No lower state came from starting with parallel spins.", "Its electrons could fill whole bands, but these overlap the next by at least 1.04 eV."], "on_the_method": {"known_error": "On compounds with a large volume per atom in our tests, it missed measured formation enthalpies by 0.06 eV per atom and volumes by 1.7% on average. Its competing phases and elements may have used any of our builds. Put on one zero, their energies agreed within 0.13 meV per atom in nine of ten, but about one magnetic run in fifty ended in another state."}}, "run_times": {"relaxation_and_ground_state": ["The learned potential PET-MAD, first guess at the structure, which DFT may not use (16 atoms): 14 s on 4 vCPUs (AMD EPYC).", "r²SCAN+rVV10 single point, 2 runs (16 atoms): 16 s (4×4×4 k-mesh, light settings) and 19 s (3×3×3 k-mesh, spin-polarised) on 4 vCPUs (AMD EPYC).", "r²SCAN+rVV10 single point, 3 runs (16 atoms): from 9 s (4×4×4 k-mesh, spin-polarised, light settings) to 12 s (6×6×6 k-mesh) on 16 vCPUs (AMD EPYC), summing to 31 s.", "r²SCAN+rVV10 relaxation (16 atoms, 108 k-points, 5 steps): 14 s on 16 vCPUs (AMD EPYC).", "r²SCAN+rVV10 single point with band energies (16 atoms, 5×5×5 k-mesh, bands at 65 k-points): 18 s on 16 vCPUs (AMD EPYC).", "r²SCAN+rVV10 single point with density of states (16 atoms, 50 k-points, 400-point k-mesh for the density of states): 13 s on 16 vCPUs (AMD EPYC).", "r²SCAN+rVV10+SOC single point with density of states (16 atoms, 50 k-points, 400-point k-mesh for the density of states): 35 s on 16 vCPUs (AMD EPYC).", "Together these used 33 vCPU-minutes."]}}